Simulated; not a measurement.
{"material": "amorphous Ge₄₄Sb₂₀S₃₆", "nominal_atomic_percent": {"Ge": 44.0, "S": 36.0, "Sb": 20.0}, "how_its_cells_were_made": "A learned potential (a NEP) cooled 6 melts of about 100 atoms (starting temperature 1200 K) at 0.7 K/ps, under 0.3 GPa, and another, PET-MAD, annealed them. VASP, in r²SCAN+rVV10 without spin, then relaxed each glass's atoms and volume at 0 K. The melts were cooled under a load, which was chosen to bring six trial glasses near their measured densities. So fast a quench leaves more disorder than a real glass has, and the composition may really crystallise or unmix.", "cell": "Number 6 of 6. One cell's values scatter about the glass's.", "atoms_in_the_cell": {"Ge": 44, "S": 36, "Sb": 20}, "structure": {"method": "A learned potential's quench, last relaxed in r²SCAN+rVV10 by our DFT code.", "cubic_cell_side_angstrom": 13.731, "positions_angstrom": {"Ge": [[0.51, 9.9, 6.66], [11.71, 11.3, 13.32], [4.2, 11.34, 1.87], [12.94, 4.38, 13.2], [0.62, 2.37, 13.33], [10.84, 3.37, 5.01], [7.26, 3.17, 0.78], [10.53, 6.68, 13.46], [3.18, 2.2, 7.55], [9.69, 3.02, 0.93], [0.23, 11.97, 0.32], [10.55, 11.12, 6.08], [6.15, 8.53, 3.23], [0.41, 12.89, 4.3], [9.27, 9.05, 8.66], [5.99, 10.18, 9.12], [1.57, 7.35, 6.16], [3.32, 6.02, 2.79], [7.02, 4.98, 12.83], [6.75, 12.54, 3.86], [6.64, 5.47, 8.1], [2.49, 2.44, 9.92], [0.73, 1.16, 11.18], [12.91, 8.23, 1.22], [13.64, 0.58, 1.14], [5.68, 6.35, 2.22], [6.79, 2.33, 8.64], [12.29, 4.97, 6.25], [6.99, 11.6, 7.38], [8.93, 4.56, 3.86], [6.23, 2.16, 11.07], [1.94, 3.84, 6.16], [11.13, 9.36, 11.87], [10.64, 0.7, 11.49], [0.9, 10.05, 1.89], [6.67, 4.19, 2.88], [8.01, 12.17, 11.87], [1.44, 10.65, 4.34], [10.36, 12.96, 4.37], [4.79, 9.13, 5.28], [6.48, 0.35, 7.17], [13.16, 0.07, 6.37], [8.39, 6.65, 5.05], [9.93, 7.58, 6.74]], "S": [[13.5, 6.34, 4.98], [5.15, 3.55, 7.61], [6.85, 13.01, 13.68], [4.93, 0.77, 2.52], [4.24, 0.36, 6.71], [4.1, 1.15, 10.76], [6.34, 6.34, 5.81], [11.26, 6.14, 7.87], [11.2, 9.02, 5.57], [7.11, 10.59, 5.46], [8.36, 3.77, 7.93], [12.5, 0.41, 10.25], [12.45, 11.77, 7.21], [6.27, 10.23, 1.78], [5.69, 4.41, 11.09], [2.92, 9.45, 1.06], [12.46, 2.88, 3.54], [8.86, 0.14, 10.32], [1.14, 0.17, 7.83], [5.65, 11.83, 10.58], [2.75, 7.72, 4.16], [2.67, 5.64, 7.26], [3.71, 11.11, 4.25], [5.86, 6.72, 13.71], [11.25, 9.01, 9.64], [7.57, 0.65, 5.25], [4.18, 9.0, 8.69], [1.41, 0.54, 2.82], [10.37, 13.17, 13.37], [8.4, 8.25, 3.5], [7.51, 8.69, 9.97], [8.87, 12.38, 2.84], [10.03, 5.08, 1.87], [12.25, 12.03, 3.4], [13.67, 3.45, 7.2], [9.22, 11.29, 8.07]], "Sb": [[10.69, 9.82, 1.62], [2.1, 6.35, 0.49], [10.64, 3.32, 12.25], [9.2, 5.62, 11.34], [13.44, 5.71, 10.96], [13.41, 5.64, 1.85], [0.73, 10.64, 9.91], [5.02, 2.56, 4.18], [2.42, 11.66, 7.82], [5.51, 1.33, 0.12], [10.61, 1.05, 6.4], [13.55, 8.25, 12.35], [2.6, 4.96, 10.91], [11.23, 1.21, 2.25], [4.2, 10.86, 12.48], [2.38, 3.65, 3.48], [2.94, 3.65, 13.5], [1.76, 12.4, 11.9], [8.91, 8.82, 13.31], [2.81, 8.84, 10.83]]}}, "density": {"method": "The volume that VASP's r²SCAN+rVV10 gave after the learned potential's quench.", "known_error": "It was about 4% under the measured density in 32 chalcogenide glasses and films.", "g_per_cm3": 4.35}, "thermal_conductivity": {"method": "Calculated by the harmonic theory of Allen and Feldman, in r²SCAN+rVV10 without spin, by our plane-wave PAW DFT code. That relaxed the cell's atoms again at its volume, to 0.003 eV/Å, and found its force constants by perturbation theory, at 300 eV and Γ. They were interpolated to 4×4×4 wavevectors, with the long-ranged forces of the Born charges. A mode's diffusivity sums its couplings to the others by the heat flux, and we gave that sum's delta function a Gaussian's standard deviation of 0.5 meV, which is four spacings of the lower half of the modes. The modes have Bose–Einstein statistics, and the structure is frozen at every temperature. Anharmonicity, the long free paths of sound waves, any electrons' heat and a film's interfaces are left out.", "known_error": "It usually reads low, and it failed its check on changes. For about 35 chalcogenide glasses and films at room temperature, it gave a median of about 0.75 of the measured value, and 0.6 to 1.15 for eight in ten. Most bulk selenides read about 0.7, as did Ge₂Sb₂Te₅, the best-measured film, while one laboratory's films and two Te-rich glasses mostly read high. It followed the changes among bulk Ge–Ga–Se glasses, but among like tellurides it did worse than assuming none. Other temperatures are unchecked, and many such glasses soften or crystallise below 600 K.", "at_300_k_w_per_m_k": 0.22, "along_x_y_and_z_at_300_k_w_per_m_k": [0.239, 0.223, 0.198], "by_temperature_w_per_m_k": {"100 K": 0.187, "150 K": 0.205, "200 K": 0.213, "250 K": 0.217, "300 K": 0.22, "400 K": 0.223, "500 K": 0.224, "600 K": 0.225}}, "dielectric_response": {"method": "Perturbation theory in r²SCAN+rVV10 by our DFT code, on one shifted k-point, with the ions' part from the harmonic modes at Γ. One soft mode can dominate that part in a cell.", "known_error": "These weren't checked against measurements, and defect levels in a quenched cell's gap can inflate them. In 99 chalcogenide cells the electronic constant was a median 6% above that of a method in VASP, and the static one 9%. In this cell, the program warned that the k-points may be too few for this response.", "electronic_dielectric_constant": 13.7, "static_dielectric_constant": 27.0, "mean_born_charges_e": {"Ge": 1.66, "S": -2.38, "Sb": 0.62}}, "run_times": ["r²SCAN+rVV10 relaxation, perturbation theory with a field and Allen–Feldman sums in our DFT code (100 atoms): 735 s on 16 vCPUs (AMD EPYC)."]}